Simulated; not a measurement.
{"formula": "Cd3AsI3", "space_group": "Pm", "property": "electric field gradients and quadrupole couplings", "method": {"name": "r²SCAN+rVV10", "program": "dft", "known_error": "In our tests on 74 crystals, 83 quadrupole couplings of various elements lay typically 10% from the measured ones, and within 25% four times in five, though small ones can be far off."}, "notes": ["The gradients are for atoms at rest. Vzz is the tensor's principal value of largest size. A coupling is the size of eQVzz/h, for the isotope's tabulated quadrupole moment Q (Stone, IAEA, INDC(NDS)-0833, 2021). A site's number counts its element's sites in the structure's order.", "Spin–orbit coupling is left out, which can move the gradients at and beside I. In our tests it moved some heavy elements' by next to nothing, and Bi's in Bi₂Se₃ by over half.", "The remaining notes are on the crystal's structure and ground state.", "The gap in r²SCAN+rVV10 is typically 20 to 30% too narrow, by our tests."], "caution": "Some of these results are doubtful; see the notes after them.", "structure": {"cell": {"a": 7.355, "b": 4.53, "c": 7.696, "beta": 90.32}, "sites": [["Cd", "1a", 0, 0, 0], ["Cd", "1a", 0.4744, 0, 0.7452], ["Cd", "1b", 0.0367, 0.5, 0.5704], ["As", "1a", 0.1307, 0, 0.6947], ["I", "1a", 0.6283, 0, 0.0808], ["I", "1b", 0.1459, 0.5, 0.2007], ["I", "1b", 0.632, 0.5, 0.5522]], "relaxed_in": "r²SCAN+rVV10", "starting_structure": "a calculated one from the Materials Project"}, "values": {"sites": {"Cd1": {"Vzz_1e21_V_per_m2": -13.9, "asymmetry": 0.26}, "Cd2": {"Vzz_1e21_V_per_m2": -13.0, "asymmetry": 0.34}, "Cd3": {"Vzz_1e21_V_per_m2": -19.2, "asymmetry": 0.31}, "As": {"Vzz_1e21_V_per_m2": 2.17, "asymmetry": 0.85, "isotope": "75As", "quadrupole_coupling_size_MHz": 16.3, "highest_NQR_line_MHz": 9.08}, "I1": {"Vzz_1e21_V_per_m2": -38.0, "asymmetry": 0.44, "Vzz_axis": "along b", "isotope": "127I", "quadrupole_coupling_size_MHz": 632, "highest_NQR_line_MHz": 183}, "I2": {"Vzz_1e21_V_per_m2": -22.7, "asymmetry": 0.04, "Vzz_axis": "at 73° to its shortest bond (to Cd)", "isotope": "127I", "quadrupole_coupling_size_MHz": 378, "highest_NQR_line_MHz": 113}, "I3": {"Vzz_1e21_V_per_m2": -22.9, "asymmetry": 0.04, "Vzz_axis": "at 74° to its shortest bond (to Cd)", "isotope": "127I", "quadrupole_coupling_size_MHz": 381, "highest_NQR_line_MHz": 114}}}, "ground_state": {"method": "r²SCAN+rVV10", "program": "dft", "energy_above_hull_meV_per_atom": 15, "magnetic_order": "none"}, "notes_on_the_results": {"notes": ["By Löwdin's projections, I1's p orbital along the axis of Vzz holds 1.98 electrons, and the two across it 1.79 each on average; I2's p orbital along the axis of Vzz holds 1.93 electrons, and the two across it 1.83 each on average; I3's p orbital along the axis of Vzz holds 1.93 electrons, and the two across it 1.83 each on average. These counts move charge from anions to cations, so they compare only between sites with like neighbours, and to about 0.03 electron. In our tests an imbalance of under 0.2 electron followed the gradient poorly.", "Where the asymmetry is near 1, Vzz's sign and axis say little."]}, "run_times": {"this_property": ["r²SCAN+rVV10 single point with electric field gradients (7 atoms, 144 k-points): 56 s on 4 vCPUs (Intel Xeon).", "r²SCAN+rVV10 single point (7 atoms, 144 k-points): 74 s on 4 vCPUs (Intel Xeon).", "Together these used 8.7 vCPU-minutes."]}}